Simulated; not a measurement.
{"film": "Cu", "face": "Cu(111)", "precursor": "[Cu(Me-amd)]2", "co_reactants": ["Zn(C2H5)2"], "abbreviations": {"HMe-amd": "N,N'-dimethylacetamidine, C4H10N2", "Me-amd": "N,N'-dimethylacetamidinate, C4H9N2"}, "about": "A calculated cycle of thermal atomic layer deposition (ALD), in growth on one face of the film itself, so it says nothing of nucleation on another material. Its values are calculated, and use a measurement only where they say so. The precursor and the process may never have been tried, and volatility wasn't calculated. * marks an adsorbed species, (g) a gas and (s) a solid. Formulas show which atoms are joined, and no multiple bonds.", "caveat": "In rev-vdW-DF2's tests of this slab with Cl, CO and an adatom, a finer k-mesh than the energies' moved an energy of adsorption by up to 0.02 eV (1.4%), a wider cell (where the site was the same) by 0.03 eV (2.2%), and more held layers by 0.04 eV (3.0%), where the percentages are of those energies' mean size.", "series": ["Thermal ALD on Cu(111) with Zn(C2H5)2, in which the metal's precursor changes", "Thermal ALD on Cu(111) from [Cu(Me-amd)]2, in which the co-reactant changes", "Thermal ALD from [Cu(Me-amd)]2 and Zn(C2H5)2, in which the film or its face changes"], "conditions": "[Cu(Me-amd)]2 at 10 Pa for 2 s, then Zn(C2H5)2 at 100 Pa for 10 s, each followed by 5 s in vacuum. Single Cu(Me-amd) units are in equilibrium with larger molecules, which are taken to land as such units with no barrier.", "method": {"slab": "The slab was cut from the crystal at rev-vdW-DF2's lattice (a = 3.608 Å), and is 6.2 Å thick, with its lowest 50% of atoms held.", "dft": "Plane-wave PAW DFT in our DFT code. Each adsorbed fragment and each step was calculated alone on a slab about 11 to 14 Å wide. Learned potentials proposed poses and paths, and rev-vdW-DF2 gave the structures and the adsorbates' harmonic vibrations. r²SCAN+rVV10, optB88-vdW and RPBE are single points on those. optB88-vdW is close kin to rev-vdW-DF2, so their agreement shows little. RPBE has no dispersion, and can leave a molecule unbound on those structures, which acts as a false barrier to its landing, so its kinetics means little for bulky precursors.", "network": "The steps were listed by rule: the loss of each ligand, the scissions of small fragments, chosen transfers of H and of ligands, and the ways to volatile products. A step outside that list may be faster. A metal complex or silane that any of our cycles doses is taken only in the pose in which it lands, even where a step makes it on the face. Some have a form that is lower by 0.2 to about 2 eV, so such a step can be far too slow. A larger ligand breaks down only by the one or two routes that a rough search with the learned potential PET-MAD found easiest, and takes H in one order. That choice matters: for one Ru precursor, adding other cycles' carbon fragments cut the growth 7 to 600 times, and the precursor's own deposition thousands of times. The co-reactant by itself runs on all this cycle's steps, which depend on the precursor's ligands, so its own deposit, and whether growth counts as self-limited, can differ greatly between cycles on one face.", "rates": "Harmonic transition-state theory, on the adsorbates' own modes less a saddle's lowest, with those under 50 cm⁻¹ raised to that, and ideal gases with their full entropy. There's no tunnelling, and equivalent paths count once. Diffusion and a molecule's landing in its adsorbed state are assumed to have no barrier. An atom joins or leaves a solid, with no barrier, as a bare adatom. On a flat face a lone one usually lies well above the solid, so the last ligand may leave more easily at a real step or island. A metal atom can also do so with one of the face's O, as at a kink, and in a further run with one halogen. Either can give etching, which may or may not be real. Where DFT's layers of a compound film's own elements, or of Al or Zn, gather into islands, atoms also pass straight between those and the solids, which can speed etching as well as growth, though a step's values are a lone adatom's. Other atoms first have to leave theirs.", "simulation": "Our own mean-field rate equations, with 15 sites a nm² and nothing fitted to measurements, ran from the clean face for up to 100 cycles. Residues can go on building up for thousands, so even a growth that isn't marked as still changing may later fall, or stop. By-products never return, one with a metal, Si or B but no C or H leaves no faster than its vapour pressure in that functional allows (where it isn't also a reactant, and the calculated solids and 100 Pa of O2 can make it up; RPBE's is often many powers of ten above the others', and can give false etching), and the face keeps its structure. In a cycle, residues stay on top and block the face, and a solid that their chemical potentials favour is only noted. The precursor was also run by itself, on the steps that all its cycles on this face share, and once more with its metal's carbides, nitrides, oxides and phosphides free to grow and one atomic layer of the film within reach. Any carbon of its own can also become graphite, with no barrier, in a third such run, and in no other. In those three its own O, and its N except on a nitride, are crowded as its other fragments are. No other solid has a surface of its own, so the model can miss the growth of an oxide that ends a real window. The cycles ended sooner only where they repeated exactly, or were very slow to integrate. Any others are marked as still changing if their deposit varied by over 5% plus 0.005 atoms a nm² in the last 30, unless they swing. A swing's mean can depend on the time steps. Bare foreign adatoms that are under 1e-20 a site name no solid, unless the face also holds islands of them, or bare carbon chains.", "crowding": "A fragment's binding weakens as in DFT's layers of it, or of one with the same two or more atoms other than H, and steeply beyond the densest, which a small cell can make too sharp for a large ligand. Any other, and NH3, is raised by the layer's spreading pressure times its van der Waals footprint, and if it's volatile by at most its binding. Any attraction in DFT's layers is left out, unless single atoms gather into islands. A gas with a calculated vapour pressure counts as volatile above 1e-4 Pa, a sharp switch that can itself start or stop the growth. Only this cycle's own layers lend their curves, so another cycle on this face may crowd the same fragment differently. A molecule that may lie on top of the layer takes almost no room, so one that evaporates slowly can pile up past a layer. A metal complex's saddle is raised as its reactants are, and any other by the mean of its two sides. There are no hydrogen bonds between unlike species, so NH3 and H2O are hindered too much. In 5678 of our rev-vdW-DF2 calculations of a fragment or a saddle in a layer of another, made after this rule was chosen, the mean rise was 0.52 eV, and 0.80 eV by this rule, whose mean error was 0.50 eV (77% of the rises' mean size). 40% of those layers were of O, CO, Cl or F, and 75% on pure metals. A full layer can jam, since a step's products need their whole size in it, which can give a false lack of growth. Growth can be very sensitive to those sizes: making one residue 7% smaller cut one cycle's a hundredfold, and giving fragments that differ only in H their own sizes, in place of one, moved some onsets by over 200 K, in several functionals alike. The model also assumes that H crowds only H, that bare metal atoms crowd only each other, that a co-reactant's own O, N, halogen, Si, B, Al or Zn species crowd only each other (but for O beside a halide or oxide precursor), and that all the rest crowd each other. In DFT's layers those groups do crowd each other. The assumption stands in for a real layer's defects and for reactions on top of it, so the groups' amounts can add up to more than a real face holds. One further run has a single group. Where a layer was calculated in two cells, and its lone fragment binds more strongly in the wider one than in the narrower, that gain is left out, as is any smaller repulsion."}, "checks_against_measurements": ["This model missed our pass mark against published processes (70% of each outcome right, and temperatures within 50 K, better than guessing their median and 75% in order). So did an earlier version, whose cases guided its changes. It ran at its own doses, on flat faces, and is fitted to no case, but wasn't built blind to any. Growth counted, self-limited or not, at any temperature that the paper tried, unless one foreign solid stayed favoured. The figures are rev-vdW-DF2's. Its new cases are too few for a pass. Of 6 processes that grew the metal, it grew it in 3, but all of those are just old cases with one more dose. In 6 that grew an oxide or a nitride, it grew no metal, but nothing else either. For 7 precursors, its temperatures of decomposition were a mean 219 K from the published ones (42% of the absolute temperature; +162 K with its sign), or 120 K (23%; +40 K) if their carbon can become graphite, against 85 K for guessing their median. Many of the published ones are only upper bounds, and one is disputed. On the old cases, which are no test of the changes, it grew the metal in 19 of the 24 that did (RPBE in 4, and rev-vdW-DF2 in 2 if every adsorbate crowds every other), and wrongly in 3 of the 11 that didn't. It was off by 78 K (16%; +58 K) in 18 lowest reported temperatures of growth, against 47 K for guessing, and by 267 K (50%; +255 K) in 8 of decomposition, or 126 K (24%; +37 K) with graphite, against 86 K. Temperatures outside 50 to 650 °C count as those ends, and without graphite 9 of the 15 precursors didn't decompose below 650 °C. Most of the processes that grew the metal burn the ligands of Ru, Rh or Ir, and none confirms the model's growth from a chloride, or of a silicide or an aluminide.", "The model also missed our pass mark on published processes for Co, Cu, Ni, Pt, W and four nitrides, with no silicide or aluminide among them. They were listed beforehand, but the model was then changed after runs on closely related cycles, and a few weren't calculated. In rev-vdW-DF2 it grew the metal in 13 of 15 that did (7 if every adsorbate crowds every other, and 4 in RPBE), though two of those were only a Cu precursor's own decomposition. The count stayed at 13 until more of nitrogen's steps were added, which made it 14, but that came after these results had been seen, so the gain is no test. It grew the metal in just 2 of 12 more that had been set aside as poorer tests. It grew a conducting nitride in 2 of 10 that did, and only from 450 °C. Of 28 that gave an oxide, another nitride or nothing, it wrongly grew the conductor in 11 (4 with that crowding), and nothing in 14. With O₂ or O₃ as the only co-reactant, all 12 processes of Co, Cu, Ni and W really gave oxides, but it gave the metal in 7. It was off by a mean 122 K (23% of the absolute temperature; +89 K with its sign) in 11 lowest reported temperatures of growth, most of all on the nitrides, against 79 K for guessing their median. In 11 temperatures of decomposition, many only bounds and none on Cu or Ni, it was off by 264 K (51%; +264 K), or 135 K (26%; +84 K) with graphite, against 66 K. Those figures count as 650 °C the 2 that didn't grow below that, and the 7 that didn't decompose (1 with graphite).", "Against the tabulated enthalpies of 26 whole reactions of 12 precursors (halides, carbonyls and RuO₄), for each molecule of precursor, the mean absolute error was 1.57 eV (47% of the mean size) in rev-vdW-DF2, 1.59 (47%) in r²SCAN+rVV10, 1.94 (57%) in optB88-vdW and 1.76 (52%) in RPBE. Every one was too far uphill in every method, so the methods' spread doesn't show this error. VASP repeated three of them in all but RPBE, and was a further 0.05 to 0.36 eV uphill (2% to 13% of the error). In rev-vdW-DF2, 93 differences between them of over 0.3 eV (5.1 on average) were 15% off, and 95% had the right sign. So rev-vdW-DF2 missed our pass mark (0.5 eV and 15%). For 3 that burn two precursors' ligands, the mean absolute error was 5.53 eV (8.9% of the mean size) in rev-vdW-DF2, 4.46 (7.1%) in r²SCAN+rVV10, 5.67 (9.1%) in optB88-vdW and 4.88 (7.8%) in RPBE. So rev-vdW-DF2 missed our pass mark (the same).", "Against 15 barriers of small molecules on Ru, Rh, Ir and NiAl, derived from measurements (three are those of functionals that match molecular beams, one of them RPBE), the mean absolute error was 0.41 eV (46% of the mean size) in rev-vdW-DF2, 0.50 (55%) in r²SCAN+rVV10, 0.35 (39%) in optB88-vdW and 0.16 (18%) in RPBE. On average rev-vdW-DF2 put the 7 from the gas 0.56 eV (77%) too low, the 5 splittings on the surface 0.29 eV (31%) too low and the 3 recombinations 0.28 eV (22%) too high. In rev-vdW-DF2, 29 differences between them of over 0.2 eV (0.87 on average) were 58% off, and 86% had the right sign. So rev-vdW-DF2 missed our pass mark (0.2 eV and 25%, with differences under 50% off and 85% right in sign). RPBE met it. Trends between faces are barely tested. No measured case had a halogen, a precursor or a large ligand, or was on Mo or a silicide.", "Against 9 binding energies of H, O and small molecules on Ru, Rh and Ir, derived from measurements, the mean absolute error was 0.33 eV (29% of the mean size) in rev-vdW-DF2, 0.49 (43%) in r²SCAN+rVV10, 0.33 (29%) in optB88-vdW and 0.29 (25%) in RPBE. In rev-vdW-DF2, all of them were too strong. RPBE's error is mostly that of NH₃ and two alkanes, which it binds too weakly or not at all. In rev-vdW-DF2, 7 differences between them of over 0.2 eV (0.61 on average) were 25% off, and 100% had the right sign. So rev-vdW-DF2 missed our pass mark (0.2 eV and 25%, with differences under 50% off and 85% right in sign). Trends between faces are barely tested. No measured case had a halogen, a precursor or a large ligand, or was on Mo or a compound."], "this_network": {"fragments": 54, "steps": {"with a saddle": 78, "with an estimated top": 2, "dropped, since a fragment of theirs falls apart by itself": 2}, "layers": 14}, "how_steps_are_given": "Each functional's list is the reaction energy and the barrier (electronic, in eV), and log10 of the rate constant per second at 200, 300 and 400 °C. All are for the bare face, and count from reactants that lie apart, so crowding changes them. A rate is the constant times each reactant's coverage, and a landing's is for one site at its dose's pressure. The bonds and the prefactor are rev-vdW-DF2's, and the prefactor goes with the electronic barrier at 300 °C. The lists of fastest steps rank only scissions, chosen transfers and desorption, and not additions or most other reverse steps, which may be faster.", "cycle": {"simulation": "rev-vdW-DF2's at 100 °C", "outcome": "self-limited growth", "its last cycle's balance for each Cu atom, to two figures, without traces but with side reactions, which an endless supply of gas can make huge": "0.5 [Cu(Me-amd)]2(g) + 2.7 Zn(C2H5)2(g) → Cu(s) + 0.77 Zn(Me-amd)(C2H5)(g) + 1.9 Zn(g) + 0.16 HMe-amd(g) + 0.072 CH3NC(CH3)NCH2(g) + 3.4 C2H4(g) + 1.3 C2H6(g) + 0.98 H2(g)", "route": "One closed route along that cycle's net flows, for one unit of Cu. Others run beside it, so its net reaction needn't be the balance.", "net": {"reaction": "1/2 [Cu(Me-amd)]2(g) + Zn(C2H5)2(g) → Cu(s) + Zn(Me-amd)(C2H5)(g) + 1/2 C2H4(g) + 1/2 C2H6(g)", "electronic energy, and free energy at 200, 300 and 400 °C with each gas at 1 bar, in eV": {"rev-vdW-DF2": [-0.8, -1.28, -1.38, -1.48], "r²SCAN+rVV10": [-1.02, -1.51, -1.6, -1.7], "optB88-vdW": [-0.77, -1.26, -1.36, -1.45], "RPBE": [-0.72, -1.2, -1.3, -1.39]}, "agreement": "The functionals agree on the sign at 300 °C, where they differ by up to 0.30 eV, or 21% of its mean size.", "by_other_methods": {"about": "Enthalpy at 298 K, partly from measurement. The gases and the solid's free atoms are in each method, in Gaussians, with rev-vdW-DF2's vibrations. The atoms condense by their elements' measured enthalpies of sublimation (CRC Handbook, 2000), and a compound forms from its elements in rev-vdW-DF2. It has no spin–orbit coupling, whose lowering of a heavy atom would put deposition further downhill. No rate or simulation uses it. Against the tabulated enthalpies of 12 reductions of gaseous halides and oxides by H₂, the mean absolute error was 0.46 eV (20% of the mean size) in ωB97M-V, 0.55 (23%) in ωB97M(2) and 0.35 (15%) in CCSD(T). So ωB97M-V missed our pass mark (0.5 eV and 15%). On the 26 reactions by which the slabs' methods were checked, the mean absolute error was 0.72 eV (21% of the mean size) in ωB97M-V, 0.85 (25%) in ωB97M(2) and 0.32 (9.4%) in CCSD(T). On the 3 that burn ligands, the mean absolute error was 1.68 eV (2.7% of the mean size) in ωB97M-V, 1.68 (2.7%) in ωB97M(2) and 0.32 (2.1%) in CCSD(T) (on the 1 that gave a value). No scored case had Rh or Ir.", "enthalpy_at_25_°C_eV": {"CCSD(T)": -0.58, "ωB97M-V": -0.92, "ωB97M(2)": -0.59}}}, "doses": [{"dose": "[Cu(Me-amd)]2", "sum": "1/2 [Cu(Me-amd)]2(g) → Cu(s) + Me-amd*", "steps": [{"step": "[Cu(Me-amd)]2(g) → 2 Cu(Me-amd)*", "times": "1/2", "rev-vdW-DF2": [-1.47, 0.0, 3.7, 3.6, 3.6], "r²SCAN+rVV10": [-2.26, 0.0, 3.7, 3.6, 3.6], "optB88-vdW": [-1.63, 0.0, 3.7, 3.6, 3.6], "RPBE": [0.97, 0.97, -12.7, -10.7, -9.3]}, {"step": "Cu(Me-amd)* → Cu* + Me-amd*", "rev-vdW-DF2": [0.08, 0.15, 11.3, 11.5, 11.7], "r²SCAN+rVV10": [0.14, 0.2, 10.7, 11.0, 11.3], "optB88-vdW": [0.07, 0.13, 11.4, 11.6, 11.8], "RPBE": [-0.04, 0.13, 11.5, 11.7, 11.9], "bonds_at_the_saddle": "Cu–N 2.87 Å", "log10_prefactor": 12.8}, {"step": "Cu* → Cu(s)", "reaction_energy_eV": {"rev-vdW-DF2": -0.81, "r²SCAN+rVV10": -0.97, "optB88-vdW": -0.76, "RPBE": -0.7}}]}, {"dose": "Zn(C2H5)2", "sum": "Zn(C2H5)2(g) + Me-amd* → Zn(Me-amd)(C2H5)(g) + 1/2 C2H4(g) + 1/2 C2H6(g)", "steps": [{"step": "Zn(C2H5)2(g) → Zn(C2H5)* + C2H5*", "note": "No minimum was found for Zn(C2H5)2*, whose pieces stand for it.", "rev-vdW-DF2": [-1.07, 0.0, 4.9, 4.8, 4.8], "r²SCAN+rVV10": [-1.48, 0.0, 4.9, 4.8, 4.8], "optB88-vdW": [-1.12, 0.0, 4.9, 4.8, 4.8], "RPBE": [-0.02, 0.0, 1.7, 1.9, 2.0]}, {"step": "Zn(C2H5)* + Me-amd* → Zn(Me-amd)(C2H5)(g)", "note": "No minimum was found for Zn(Me-amd)(C2H5)*, whose pieces stand for it.", "rev-vdW-DF2": [1.83, 1.83, -0.3, 3.0, 5.2], "r²SCAN+rVV10": [2.28, 2.28, -5.1, -1.0, 1.8], "optB88-vdW": [1.94, 1.94, -1.4, 2.0, 4.4], "RPBE": [0.31, 0.31, 13.0, 13.1, 13.1], "log10_prefactor": 19.1}, {"step": "C2H5* → C2H4* + H*", "times": "1/2", "rev-vdW-DF2": [0.1, 0.73, 6.2, 7.4, 8.2], "r²SCAN+rVV10": [0.03, 0.69, 6.7, 7.8, 8.5], "optB88-vdW": [0.12, 0.81, 5.4, 6.7, 7.6], "RPBE": [0.2, 0.87, 4.8, 6.2, 7.2], "bonds_at_the_saddle": "C–H 1.56 Å", "log10_prefactor": 13.8}, {"step": "C2H5* + H* → C2H6*", "times": "1/2", "rev-vdW-DF2": [-0.91, 0.53, 7.3, 8.4, 9.1], "r²SCAN+rVV10": [-0.69, 0.68, 5.7, 7.0, 8.0], "optB88-vdW": [-1.0, 0.53, 7.4, 8.4, 9.1], "RPBE": [-1.3, 0.47, 8.0, 8.9, 9.6], "bonds_at_the_saddle": "C–H 1.80 Å", "log10_prefactor": 13.1}, {"step": "C2H4* → C2H4(g)", "times": "1/2", "rev-vdW-DF2": [0.43, 0.43, 11.6, 12.2, 12.6], "r²SCAN+rVV10": [0.66, 0.66, 9.1, 10.2, 10.9], "optB88-vdW": [0.43, 0.43, 11.6, 12.2, 12.6], "RPBE": [-0.23, 0.0, 13.0, 13.1, 13.1], "log10_prefactor": 16.0}, {"step": "C2H6* → C2H6(g)", "times": "1/2", "rev-vdW-DF2": [0.2, 0.2, 11.8, 12.0, 12.1], "r²SCAN+rVV10": [0.28, 0.28, 11.0, 11.3, 11.6], "optB88-vdW": [0.27, 0.27, 11.1, 11.4, 11.6], "RPBE": [-0.16, 0.0, 13.0, 13.1, 13.1], "log10_prefactor": 13.8}]}]}, "competing_reactions": {"fastest_steps_of_each_reactant_and_ligand": {"Cu(Me-amd)*": [{"step": "Cu(Me-amd)* → Cu* + Me-amd*", "values": "as above"}, {"step": "Cu(Me-amd)* + H* → Cu* + HMe-amd*", "note": "Its top is the highest of several saddles.", "rev-vdW-DF2": [0.05, 0.77, 6.0, 7.3, 8.3], "r²SCAN+rVV10": [0.33, 0.94, 4.1, 5.8, 7.0], "optB88-vdW": [0.02, 0.79, 5.6, 7.1, 8.1], "RPBE": [-0.3, 0.68, 6.8, 8.1, 8.9], "bonds_at_the_saddle": "Cu–N 1.99 Å, N–H 1.57 Å", "log10_prefactor": 14.1}, {"step": "Cu(Me-amd)* → Cu(CH3NC(CH3)NCH2)* + H*", "rev-vdW-DF2": [0.6, 1.01, 4.5, 6.0, 7.2], "r²SCAN+rVV10": [0.45, 1.03, 4.3, 5.9, 7.1], "optB88-vdW": [0.71, 1.06, 3.9, 5.6, 6.8], "RPBE": [0.49, 1.03, 4.2, 5.8, 7.0], "bonds_at_the_saddle": "C–H 1.79 Å", "log10_prefactor": 14.9}, {"step": "Cu(Me-amd)* → Cu(Me-amd)(g)", "rev-vdW-DF2": [3.0, 3.0, -11.6, -6.2, -2.5], "r²SCAN+rVV10": [3.62, 3.62, -18.2, -11.6, -7.1], "optB88-vdW": [3.09, 3.09, -12.6, -7.0, -3.2], "RPBE": [1.47, 1.47, 4.7, 7.2, 9.0], "log10_prefactor": 20.2}], "Me-amd*": [{"step": "Me-amd* → CH3NC(CH3)NCH2* + H*", "rev-vdW-DF2": [0.62, 1.21, 1.4, 3.4, 4.8], "r²SCAN+rVV10": [0.46, 1.18, 1.7, 3.6, 5.0], "optB88-vdW": [0.7, 1.29, 0.6, 2.7, 4.2], "RPBE": [0.85, 1.39, -0.5, 1.8, 3.4], "bonds_at_the_saddle": "C–H 1.85 Å", "log10_prefactor": 14.0}], "C2H5*": [{"step": "C2H5* → C2H4* + H*", "values": "as above"}, {"step": "C2H5* → CH3CH* + H*", "rev-vdW-DF2": [0.64, 1.13, 2.2, 4.0, 5.3], "r²SCAN+rVV10": [0.53, 1.09, 2.6, 4.4, 5.6], "optB88-vdW": [0.72, 1.21, 1.3, 3.3, 4.7], "RPBE": [0.73, 1.24, 1.0, 3.0, 4.5], "bonds_at_the_saddle": "C–H 1.83 Å", "log10_prefactor": 14.0}, {"step": "C2H5* → CH2* + CH3*", "rev-vdW-DF2": [1.02, 1.55, -2.9, -0.1, 1.8], "r²SCAN+rVV10": [0.8, 1.52, -2.6, 0.1, 2.0], "optB88-vdW": [1.1, 1.58, -3.2, -0.4, 1.6], "RPBE": [1.22, 1.67, -4.2, -1.2, 0.9], "bonds_at_the_saddle": "C–C 2.34 Å", "log10_prefactor": 13.5}]}, "the_precursor_alone": {"about": "One dose and purge of the precursor on the clean face at 400 °C, in rev-vdW-DF2's simulation.", "gases_given_off_less_taken_up_per_nm2": {"CH3NC(CH3)NCH2(g)": 120000, "[Cu(Me-amd)]2(g)": -120000, "HMe-amd(g)": 120000, "H2(g)": 2400, "CH3CHNCH3(g)": 78, "HCN(g)": 76, "CH3NCCH2(g)": 0.046}, "left_on_each_nm2": {"CN*": 2.0}, "one_of_its_routes": "[Cu(Me-amd)]2(g) → 2 Cu(s) + HMe-amd(g) + CH3NC(CH3)NCH2(g)", "steps": [{"step": "[Cu(Me-amd)]2(g) → 2 Cu(Me-amd)*", "values": "as above"}, {"step": "Cu(Me-amd)* → Cu* + Me-amd*", "times": "2", "values": "as above"}, {"step": "Me-amd* → CH3NC(CH3)NCH2* + H*", "values": "as above"}, {"step": "Me-amd* + H* → HMe-amd*", "rev-vdW-DF2": [-0.02, 0.79, 5.1, 6.5, 7.5], "r²SCAN+rVV10": [0.19, 0.92, 3.7, 5.3, 6.5], "optB88-vdW": [-0.05, 0.83, 4.6, 6.1, 7.2], "RPBE": [-0.26, 0.82, 4.7, 6.2, 7.3], "bonds_at_the_saddle": "N–H 1.51 Å", "log10_prefactor": 13.4}, {"step": "HMe-amd* → HMe-amd(g)", "rev-vdW-DF2": [1.0, 1.0, 7.5, 9.1, 10.3], "r²SCAN+rVV10": [1.24, 1.24, 4.8, 7.0, 8.4], "optB88-vdW": [1.09, 1.09, 6.5, 8.3, 9.6], "RPBE": [-0.1, 0.0, 13.0, 13.1, 13.1], "log10_prefactor": 17.9}, {"step": "CH3NC(CH3)NCH2* → CH3NC(CH3)NCH2(g)", "rev-vdW-DF2": [1.54, 1.54, 2.7, 5.4, 7.3], "r²SCAN+rVV10": [2.03, 2.03, -2.5, 1.1, 3.6], "optB88-vdW": [1.55, 1.55, 2.6, 5.3, 7.2], "RPBE": [0.09, 0.09, 13.0, 13.1, 13.1], "log10_prefactor": 19.0}, {"step": "Cu* → Cu(s)", "times": "2", "values": "as above"}]}, "by_thermodynamics": {"about": "Each reactant's most favourable overall reaction by itself or with the film, whatever its rate, among the calculated solids and this network's gases, by rev-vdW-DF2's free energy at 300 °C.", "[Cu(Me-amd)]2": {"reaction": "[Cu(Me-amd)]2(g) → 2 Cu(s) + 7/2 C(s) + 2 N2(g) + 9/2 CH4(g)", "electronic energy, and free energy at 200, 300 and 400 °C with each gas at 1 bar, in eV": {"rev-vdW-DF2": [-3.66, -7.67, -8.4, -9.12], "r²SCAN+rVV10": [-4.01, -8.01, -8.75, -9.47], "optB88-vdW": [-3.77, -7.77, -8.5, -9.22], "RPBE": [-4.33, -8.33, -9.06, -9.79]}, "agreement": "The functionals agree on the sign at 300 °C, where they differ by up to 0.66 eV, or 8% of its mean size."}, "Zn(C2H5)2": {"reaction": "Cu(s) + Zn(C2H5)2(g) → CuZn(s) + 3/2 C(s) + 5/2 CH4(g)", "electronic energy, and free energy at 200, 300 and 400 °C with each gas at 1 bar, in eV": {"rev-vdW-DF2": [-2.45, -3.23, -3.38, -3.52], "r²SCAN+rVV10": [-2.71, -3.5, -3.64, -3.78], "optB88-vdW": [-2.42, -3.21, -3.36, -3.49], "RPBE": [-2.02, -2.81, -2.95, -3.09]}, "agreement": "The functionals agree on the sign at 300 °C, where they differ by up to 0.69 eV, or 21% of its mean size."}}, "decomposition_in_the_gas": {"method": "Single points in Gaussian bases in our DFT code, on PBE0-D3(BJ) structures, for the single steps that a search with the learned potential OrbMol-v2 found likeliest. Saddles have transition-state theory's rates, and bonds that break without one a ceiling, from rejoining at every collision. The rates are for 10 Pa of the vapour in 100 Pa of N2, and are forward ones alone, so less is lost where the products rejoin. Surfaces, chains and routes of several steps aren't counted, and can be far faster. Against 5 measured rates of silanes' and aluminium alkyls' eliminations at high pressure, the rates were off by a mean factor of 18.1 in ωB97M-V, 19.8 in PBE0-D3(BJ) and 86.0 in r²SCAN-D4. As free-energy barriers, in ωB97M-V, 8 differences between them of over 0.2 eV (0.68 on average) were 29% off, and 100% had the right sign. So ωB97M-V missed our pass mark (tenfold, with differences under 50% off and 85% right in sign). No transition metal's rate was checked, nor the slowing at low pressure. These rates aren't in the simulation.", "[Cu(Me-amd)]2": {"fastest_at_400_°C": "Cu(Me-amd) → CuH + CH3NC(CH3)NCH2", "doubts": ["These are the rates of the route through single Cu(Me-amd) alone, and neither the vapour's rate nor a ceiling on it: at 300 °C it's mostly oligomers, which may decompose far faster by themselves."], "log10 of the calculated channels' forward rate per second at 200, 300 and 400 °C": {"ωB97M-V": [-14.0, -7.5, -3.3], "PBE0-D3(BJ)": [-16.1, -9.0, -4.3], "r²SCAN-D4": [-18.1, -10.8, -6.0], "ωB97M(2)": [-18.1, -10.6, -5.7], "CCSD(T)": [-17.8, -10.3, -5.5]}, "notes_on_the_results": {"doubts": ["The splitting of Cu2(Me-amd)2 isn't counted as decomposition. In ωB97M-V, under 0.1% of the formula units in 10 Pa are single Cu(Me-amd) at 100 °C, and under 0.1% at 400 °C. The total lacks their reactions with each other, and the oligomers' own channels."]}}, "Zn(C2H5)2": {"fastest_at_400_°C": "Zn(C2H5)2 → Zn(C2H5) + C2H5", "doubts": ["The total lacks Zn(C2H5)2 → Zn(CH3CH) + C2H6, which has no rate but may be faster."], "log10 of a ceiling on the calculated channels' forward rate per second at 200, 300 and 400 °C": {"ωB97M-V": [-8.5, -4.7, -1.7], "PBE0-D3(BJ)": [-8.0, -4.0, -0.7], "r²SCAN-D4": [-6.4, -2.9, 0.0], "ωB97M(2)": [-8.7, -5.0, -2.1], "CCSD(T)": [-8.4, -4.7, -2.1]}}}}, "simulated_growth": {"about": "Simulated every 25 °C. Growth is the metal's atoms a nm² in the last cycle, and counts from 0.15. It's unlimited, as in chemical vapour deposition, if it's over 30 or if a dose of the precursor by itself still deposits over a quarter as much after 200 to 1,900 s of it, on the shared steps, which lack any traps or routes that this cycle's add. That deposit may then still be changing, by tenfold or more. What one reactant deposits otherwise is named at about that share, and etching is a net loss of the metal. Such rates assume an endless supply of gas. Self-limited growth needn't be saturated, since the cycle may clear the residues that stop a reactant by itself. A window is where growth is self-limited, the metal's share of the deposit is within 9 at.% of the film's, the precursor doesn't go on depositing with its residues, and no foreign solid is named. One is named only if it's favoured at the end of every dose (in unlimited growth, of the precursor's), among the elements and the incomplete set of compounds, nearly all binary, that were calculated. The face also has to hold over one atom a nm² of each of its foreign elements, even if only in whole ligands, so a solid may be favoured within a window too. Of several, the one that gains most for each of its atoms is named, though another may be more stable. Wherever growth passed those tests as self-limited, up to five cycles were also run with the precursor's dose 100 times as long, and likewise with that of any co-reactant with Al or Zn. The precursor's part of a deposit is its metal, and that co-reactant's is all the rest. Unless that part was then under 4.5 atoms a nm², or under 7.5 times the usual growth, whole runs followed with the dose 10 and 100 times as long, and one that swings gives its mean. A rise from one length to the next is steep if each usual dose's length adds over 0.15 atoms a nm², and over a quarter of the usual growth. Growth doesn't count as self-limited where that part passes 45 atoms a nm² (80 for the precursor on a metal, with a co-reactant of Si or B, or with one of Al or Zn where the precursor alone deposits under 0.15) with or after a steep rise, even if it then levels off. Where the hundredfold dose gave under 45, but over 13.5 and over 22.5 times the usual growth, a dose 1,000 times as long was run too, which counts only if its own rise is steep. All those runs start from the clean face, which a longer dose can poison sooner, so a rise can be missed. The amounts are given up to 400 °C, and not for the further runs. All four functionals put every checked deposition from a halide, a carbonyl or RuO4 too far uphill, by about half of its enthalpy's mean size, so a lack of growth, or etching, may be false even where they agree.", "doubt": "As the precursor lands, a ligand already lets go of much of its hold on the metal, so its binding includes that, and its first barriers aren't those of the whole molecule. Whether a search finds such a form is partly chance, and can make similar precursors' binding differ by over 2 eV. The precursor's carbon has no sink in the model's main runs, so any that stays shuts the face, and limits the growth by assumption. A lack of deposition by the precursor alone, or a window's upper end, is therefore no sign that it's stable. In the other limit, if its carbon can also become graphite with no barrier, which may be too easy, the precursor alone first goes on depositing at 125 °C in rev-vdW-DF2. Only bare C atoms and chains become graphite, so any other fragments can jam the face, and delay that by over 100 K. Zn leaves as fast as its vapour pressure in the model allows at 100 °C in rev-vdW-DF2; 200 to 650 °C in r²SCAN+rVV10. That rate is an upper bound, and the pressure can be several powers of ten off, so any etching, onset or end of growth there is unsure.", "rev-vdW-DF2": {"outcomes": {"50 to 100 °C": "self-limited growth", "125 °C": "growth; the deposit rises steeply with a longer dose of [Cu(Me-amd)]2, to several layers", "150 to 375 °C": "unlimited growth", "400 to 525 °C": "unlimited growth, with solid C favoured", "550 to 650 °C": "unlimited growth"}, "°C": [100, 150, 200, 250, 300, 350, 400], "Cu in a cycle": [8.2, 18, 280, 3600, 27000, 120000, 240000], "Cu from the precursor alone, with no sink for its carbon": [0.11, 6.2, 170, 2400, 23000, 120000, 240000], "Cu from the precursor alone, if its residues can form solids, and its carbon graphite, with no barrier": [0.11, 6.2, 170, 2400, 23000, 120000, 240000], "atoms a nm² in a cycle with longer doses of [Cu(Me-amd)]2": {"125 °C": {"times as long": [1, 10, 100], "Cu": [7.5, 30, 260]}}, "C left in broken ligands by its first dose": [0.28, 2.1, 1.2, 0.32, 0.34, 1.1, 2.0]}, "r²SCAN+rVV10": {"outcomes": {"50 °C": "self-limited growth", "75 °C": "growth, off the film's composition, with solid Cu5Zn8 favoured; the co-reactant by itself, from the clean face, goes on depositing its own metal", "100 °C": "the cycles deposit an excess of the co-reactant's metal, off the film's composition, with solid Cu5Zn8 favoured; the co-reactant by itself, from the clean face, goes on depositing its own metal", "125 to 300 °C": "unlimited growth, off the film's composition, with solid Cu5Zn8 favoured; the co-reactant by itself, from the clean face, goes on depositing its own metal", "325 to 375 °C": "unlimited growth, off the film's composition; the co-reactant by itself, from the clean face, goes on depositing its own metal", "400 to 625 °C": "unlimited growth, off the film's composition, with solid C favoured; the co-reactant by itself, from the clean face, goes on depositing its own metal", "650 °C": "unlimited growth, with solid C favoured"}, "°C": [100, 150, 200, 250, 300, 350, 400], "Cu in a cycle": [7.7, 42, 490, 6400, 40000, 170000, 240000], "Zn in a cycle": [87, 2100, 25000, 190000, 1000000, 4200000, 9100000], "Cu from the precursor alone, with no sink for its carbon": [1.7, 37, 81, 1800, 33000, 170000, 240000], "Cu from the precursor alone, if its residues can form solids, and its carbon graphite, with no barrier": [1.7, 37, 81, 1800, 33000, 170000, 240000], "atoms from Zn(C2H5)2 alone, in one dose after a long exposure of the clean face": [90, 2100, 25000, 190000, 1000000, 4200000, 9100000], "atoms a nm² in a cycle with longer doses of Zn(C2H5)2": {"50 °C": {"times as long": [1, 10, 100], "Cu": [9.4, 10, 10], "Zn": [0, 11, 140]}}, "C left in broken ligands by its first dose": [0.32, 1.7, 4.7, 1.5, 1.5, 2.0, 4.1]}, "optB88-vdW": {"outcomes": {"50 to 125 °C": "self-limited growth", "150 to 400 °C": "unlimited growth", "425 to 500 °C": "unlimited growth, with solid C favoured", "525 to 650 °C": "unlimited growth"}, "°C": [100, 150, 200, 250, 300, 350, 400], "Cu in a cycle": [9.0, 7.1, 43, 670, 6000, 37000, 170000], "Cu from the precursor alone, with no sink for its carbon": [0.13, 1.8, 30, 490, 5600, 36000, 160000], "Cu from the precursor alone, if its residues can form solids, and its carbon graphite, with no barrier": [0.13, 1.8, 30, 490, 5600, 36000, 160000], "C left in broken ligands by its first dose": [0, 0.39, 0.29, 0.1, 0.036, 0.19, 0.43]}, "RPBE": {"outcomes": {"50 to 400 °C": "no growth of Cu", "425 to 650 °C": "unlimited growth"}, "°C": [100, 150, 200, 250, 300, 350, 400], "Cu in a cycle": [0, 0, 0, 0, 0, 0.012, 0.12], "Cu from the precursor alone, with no sink for its carbon": [0, 0, 0, 0, 0, 0.012, 0.12], "Cu from the precursor alone, if its residues can form solids, and its carbon graphite, with no barrier": [0, 0, 0, 0, 0, 0.012, 0.12], "C left in broken ligands by its first dose": [0, 0, 0, 0, 0, 0, 0], "at_400_°C_where_the_cycles_give_no_growth": {"left_on_each_nm2": {}, "most_limiting_step": "Cu(Me-amd)(g) → Cu(Me-amd)*, in the dose and purge of [Cu(Me-amd)]2. Its barrier on the bare face is 0.00 eV. Made ten times faster both ways, it raises the growth a few cycles later from 0.12 to 0.35, the most of 20 tried that pile up no residue. Over the last 20 of 200 more cycles the mean growth is 0.35 with that haste, and 0.12 without."}}, "rev-vdW-DF2, if every adsorbate crowds every other": {"50 °C": "self-limited growth", "75 to 125 °C": "no growth of Cu", "150 to 375 °C": "unlimited growth", "400 to 525 °C": "unlimited growth, with solid C favoured", "550 to 650 °C": "unlimited growth"}}, "one_simulated_cycle": {"about": "Cycle 8 of rev-vdW-DF2's simulation at 100 °C, on each nm². Only the largest amounts are given.", "doses": [{"dose": "[Cu(Me-amd)]2", "gases_given_off_less_taken_up": {"[Cu(Me-amd)]2(g)": -4.1, "Zn(Me-amd)(C2H5)(g)": 2.8, "HMe-amd(g)": 0.7, "CH3NC(CH3)NCH2(g)": 0.59, "Zn(C2H5)2(g)": 0.023}, "left_after_its_purge": {"Zn*": 16, "Me-amd*": 2.9, "Zn(Me-amd)*": 1.3}}, {"dose": "Zn(C2H5)2", "gases_given_off_less_taken_up": {"C2H4(g)": 28, "Zn(C2H5)2(g)": -22, "Zn(g)": 16, "C2H6(g)": 11, "H2(g)": 8.1, "Zn(Me-amd)(C2H5)(g)": 3.6, "HMe-amd(g)": 0.62}, "left_after_its_purge": {"Zn*": 18, "Zn(C2H5)*": 2.8, "H*": 0.1}}]}, "simulated_window_up_to_400_°C": {"rev-vdW-DF2": "50 to 100 °C", "r²SCAN+rVV10": "50 °C", "optB88-vdW": "50 to 125 °C", "RPBE": "none", "agreement": "The functionals disagree on whether there is one.", "rev-vdW-DF2, if every adsorbate crowds every other": "50 °C", "what the precursor's own deposition leaves of each window if its carbon can also become graphite with no barrier": {"rev-vdW-DF2": "50 to 100 °C", "r²SCAN+rVV10": "50 °C", "optB88-vdW": "50 to 125 °C"}, "solids_within_a_cycle": "At 100 °C rev-vdW-DF2 favours solid Cu5Zn8 after Zn(C2H5)2, by 0.09 eV an atom. The model keeps such atoms on top, for another dose to remove, so a real film may be less pure, or that solid."}}